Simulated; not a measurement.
{"formula": "La12InSi6", "space_group": "Im-3", "property": "optical response and colour of a metal", "method": {"name": "r²SCAN", "program": "dft", "known_error": "In our tests on 21 metals, its reflectance near 633 nm missed the measured one by 4 percentage points in the median, but by 19 to 28 in copper, TiN and AuAl₂, and in an earlier test by 38 in VN."}, "notes": ["The spectrum is that of independent particles, without local fields or spin–orbit coupling. The free electrons' damping isn't calculated, but taken as 0.1 eV. The transitions between bands are smeared by 0.1 eV, and their lifetimes, which would smooth peaks and dips, are left out.", "A reflectance is a flat surface's at normal incidence, and the colour is that of its mirror reflection in daylight. They and ε are means over polarisations. The film is free-standing and has that mean ε, and the sunlight is AM1.5G. The sphere is far smaller than the wavelength, and a value for a range is a mean over photon energy.", "r²SCAN misplaces the f levels of La, so the transitions from or to them are unreliable.", "The lowest plasmon is taken as the first energy at which ε₁ rises through zero with an ε₂ under 2, or under 5 if that zero is sharp. The strongest peak of energy loss can lie far higher. Over 8 eV ε₁ often grazes zero, so the plasmon can be many eV wide, and another zero could have counted. Its energy hasn't been tested against measurement."], "structure": {"cell": {"a": 10.571}, "sites": [["La", "24g", 0, 0.1888, 0.299], ["In", "2a", 0, 0, 0], ["Si", "12e", 0.1111, 0, 0.5]], "relaxed_in": "r²SCAN", "starting_structure": "a calculated one from the Alexandria database"}, "values": {"unscreened_plasma_energy_of_free_electrons_eV": 1.29, "lowest_plasmon_eV": 12.31, "interband_onset_eV": null, "reflectance_percent": {"450 nm": 49, "550 nm": 56, "633 nm": 57, "650 nm": 56}, "permittivity_at_633_nm": {"ε1": -1.5, "ε2": 22}, "interband_ε2": {"0.5 eV": 37, "0.75 eV": 43, "1 eV": 36, "1.25 eV": 31, "1.5 eV": 28, "2 eV": 22, "3 eV": 10, "5 eV": 6.6}, "plasmonic_quality_−ε1/ε2_at_633_nm": 0.07, "colour_CIELAB": {"L*": 80, "a*": -2, "b*": 7, "C*": 7}, "sunlight_absorbed_by_an_opaque_piece_percent": 44, "daylight_through_a_10_nm_film_percent": 25, "absorption_of_a_small_sphere_in_water_um2_per_um3": {"400 to 700 nm": 19, "700 to 1350 nm": 4.7}, "mean_interband_ε2_from_800_to_2500_nm": 35}, "ground_state": {"method": "r²SCAN", "program": "dft", "energy_above_hull_meV_per_atom": 45, "magnetic_order": "none"}, "notes_on_the_results": {"notes": ["With the transitions between bands, the lowest plasmon lies at 12.31 eV, where the mean ε₁ rises through zero and ε₂, with the free electrons' part, is 0.34.", "The mean ε₂ of the transitions between bands is already over 1 at 0.3 eV, the lowest energy that is looked at, so no onset is given. A clear window, in which it stays under 1 just above the plasmon, is looked for only where the plasmon lies under 5 eV.", "The absorption of a small sphere of it in water has no strong, clear peak between 0.5 and 5 eV, but rises to 68 μm² per μm³ by 5 eV. The sphere's plasmon needs ε₁ near −3.5 and a small ε₂."]}, "run_times": {"this_property": ["r²SCAN single point with independent-particle optics (19 atoms, 5×5×5 k-mesh, 387 bands, k·p interpolation between the k-points): 3.9 min on 4 vCPUs (AMD EPYC)."]}}